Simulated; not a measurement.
{"formula": "CsFePuCl6", "space_group": "C2", "property": "magnetic ordering temperature, exchange couplings and magnons", "method": {"name": "r²SCAN+U (U = 2.5 eV on Fe and 1 eV on Pu) fit to collinear orders' energies, with a classical Monte Carlo", "program": "The DFT code and UppASD 6.0.2", "known_error": "On oxides and fluorides with a U it was mostly too low, and came within a quarter of the measured ordering temperature for 7 of 9 in our first test but only 1 of 11 in a second, where it gave 0.1 to 2 times the measured one, and it was far too high for a ferromagnetic iodide."}, "notes": ["These values belong to the calculated collinear order, which may well not be the real one, and another order would have others.", "The couplings are from the energies of collinear orders, with the relaxed crystal held. 15 runs were made, in cells of up to 18 atoms. The k-meshes have 18 to 48 points.", "The Curie–Weiss temperature is much rougher than an ordering temperature, and can have the wrong sign where couplings compete.", "With a U the couplings and magnons may still be too strong. Classical spins order too low, which can hide that in the temperature.", "The remaining notes are on the crystal's structure and ground state.", "An order of f orbitals can distort a crystal far more here than it really does.", "In our tests on five chlorides and bromides, the gap in r²SCAN with a U was up to 1.5 eV too narrow.", "With spin–orbit coupling a gap in r²SCAN+U is usually too narrow, so it needn't be nearer the real one than the gap without.", "r²SCAN+U can choose the wrong magnetic order, or give one to a crystal that really has none."], "caution": "The crystal's structure or ground state is in some doubt; see the notes after the results.", "values": {"curie_temperature_K": null}, "structure": {"cell": {"a": 6.782, "b": 11.94, "c": 7.775, "beta": 91.09}, "sites": [["Cs", "2a", 0, 0, 0], ["Fe", "2b", 0, 0.3363, 0.5], ["Pu", "2b", 0, 0.6633, 0.5], ["Cl", "4c", 0.1309, 0.4894, 0.308], ["Cl", "4c", 0.1638, 0.1935, 0.3059], ["Cl", "4c", 0.2004, 0.8231, 0.3167]], "relaxed_in": "r²SCAN+U (U = 2.5 eV on Fe and 1 eV on Pu)", "starting_structure": "a calculated one from the Alexandria database"}, "ground_state": {"method": "r²SCAN+U", "program": "dft", "energy_above_hull_meV_per_atom": 40, "magnetic_order": "ferrimagnetic", "kind_of_order_is_decided_in_this_method": false}, "notes_on_the_results": {"notes": ["Because of the f moments of Pu, none of the figures below is given as a value.", "They are fitted to E = −Σ J e·e over pairs of unit vectors, so a positive J favours parallel spins. There are 7 couplings, out to 7.8 Å, which take in those of longer bonds. Of the couplings, 1 is too small to tell from none, and taken as none. The fit has no separate term for one bond within that reach, at 7.77 Å, so its coupling is either missing or taken in by others. The fit misses the energies by 0.00 meV per spin, where those energies span 5.7 meV per spin. The spins are Fe 4.0 and Pu 5.0 μB, by the orders' net moments. Spin–orbit coupling is left out, and the functional describes the f moments of Pu badly, so what follows may be far from the truth.", "The chief couplings in meV, each with the first atom's number of such neighbours and how their spins lie: Fe–Pu −2.27 (1 at 3.90 Å, opposed), −1.73 (2 at 3.97 Å, opposed); Pu–Pu +0.01 (2 at 6.78 Å, parallel), 0.00 (4 at 6.87 Å, parallel); Fe–Fe −0.03 (4 at 6.87 Å, parallel), +0.01 (2 at 7.77 Å, parallel).", "All of one atom's couplings add up to: Fe +5.61, Pu +5.76 meV. In such a sum each counts as positive where it favours this order. In the model, parallel spins lie 5.7 meV per spin above this order, with the structure held.", "In the model this order is stable against every small turn, so no spiral, canting or other order lies lower.", "In a classical Monte Carlo (UppASD) it orders at 8.0 K, against 22 K in mean field. In one direction its order has next to no stiffness, since its layers or chains are hardly coupled or since couplings cancel, and a lone layer or chain of such spins never quite orders. So the Monte Carlo's figure is only an estimate: the temperature at which the order spreads across the finite sample that was simulated, or across one of its layers. Whether and where the real crystal orders would depend on its anisotropy and on quantum fluctuations, which are left out. The Curie–Weiss temperature is −22 K for these classical spins. In a ferrimagnet the Curie–Weiss temperature describes only the susceptibility far above the transition, and says little about the transition itself.", "Magnons, by UppASD's linear spin-wave theory without anisotropy: their band is 2.8 meV wide, and the stiffness D of ħω = Dq² is 16 meV Å², the geometric mean of three principal values that run from 0.64 to 88. That is an exchange stiffness A of 0.02 pJ/m.", "With the same couplings, quantum spins that all had one S would have mean-field and Curie–Weiss temperatures (S + 1)/S times as large as these classical ones. But the model's moments differ in size, and if the real spins do too, no such factor holds.", "The remaining notes are on the crystal's structure and ground state.", "The crystal's relaxation began in space group P312 with 9 atoms in the primitive cell, and didn't keep that symmetry.", "The ground state's moments on plutonium are the spins alone, without the orbital moments that spin–orbit coupling brings. The real moments on plutonium, and their order, may be quite different, or they may vanish.", "The magnetic order is undecided, since the lowest states are too close to rank with confidence."]}, "run_times": {"this_property": ["r²SCAN+U single point, 2 runs (9 atoms, 48 k-points, spin-polarised): 2.7 to 4.1 min each on 4 vCPUs (Intel Xeon).", "r²SCAN+U single point, 13 runs (18 atoms, 18 k-points, spin-polarised): 83 s to 2.5 min each on 16 vCPUs (Intel Xeon), summing to 23 min.", "UppASD, classical Heisenberg Monte Carlo temperature scan with the model's ground state and spin waves (2 spins and 9 couplings per cell, supercells of some thousands of spins): 31 s on 16 vCPUs (AMD EPYC).", "Together these used 6.6 vCPU-hours."]}}